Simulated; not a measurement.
{"formula": "Sr2CaMoO6", "space_group": "Fm-3m", "property": "band gap under pressure", "method": {"name": "r²SCAN, from cells of slightly less and more volume with the shape and atoms relaxed, at 0 K", "program": "dft", "known_error": "In our tests of r²SCAN on nine mostly stiff crystals without moments, the gap's dE/d ln V was on average 1.0 eV from the measured one and its dE/dP 7 meV per GPa, though a soft crystal's error per GPa can be many times that."}, "notes": ["The remaining notes are on the crystal's structure and ground state.", "A real form can lie above another if it is made at high pressure or temperature. DFT can also misrank two forms, as r²SCAN puts rutile above anatase, and hcp Co above bcc.", "The gap in r²SCAN is typically 20 to 30% too narrow, by our tests."], "values": {"gap_slope_with_pressure_meV_per_GPa": 11.5, "gap_slope_with_log_volume_eV": -1.47, "least_direct_gap_slope_with_log_volume_eV": -1.59, "hydrostatic_bulk_modulus_GPa": 128}, "structure": {"cell": {"a": 8.247}, "sites": [["Sr", "8c", 0.25, 0.25, 0.25], ["Ca", "4a", 0, 0, 0], ["Mo", "4b", 0.5, 0.5, 0.5], ["O", "24e", 0.2689, 0, 0]], "relaxed_in": "r²SCAN", "starting_structure": "a calculated one from the Materials Project"}, "ground_state": {"method": "r²SCAN", "program": "dft", "energy_above_hull_meV_per_atom": 68, "band_gap_eV": 2.46, "magnetic_order": "none"}, "notes_on_the_results": {"notes": ["With 2% less and more volume (steps of 0.02 in ln V), and the shape and atoms relaxed, the pressure changes by +2.68 and −2.44 GPa, which is a bulk modulus of 128 GPa.", "The r²SCAN gap changes by +30 meV when squeezed and by −29 meV when stretched, so dE/d ln V is −1.47 eV and dE/dP is 11.5 meV per GPa.", "The least direct gap changes by +32 meV when squeezed and by −31 meV when stretched, so its dE/d ln V is −1.59 eV and its dE/dP is 12.4 meV per GPa.", "The remaining notes are on the crystal's structure and ground state.", "The crystal lies 68 meV per atom above another structure of this formula, a measured one (COD 1536764) in space group P2_1/c."]}, "run_times": {"this_property": ["r²SCAN relaxation in a fixed cell, 3 runs (10 atoms, 7×7×7 k-mesh): from 12 s (1 step) to 16 s (3 steps) on 4 vCPUs (AMD EPYC), summing to 42 s.", "r²SCAN single point with band energies, 3 runs (10 atoms, 4×4×4 k-mesh, bands at 23 k-points): 9 to 10 s each on 4 vCPUs (AMD EPYC), summing to 28 s.", "Together these used 4.7 vCPU-minutes."]}}